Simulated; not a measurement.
{"formula": "C18H12CuKN2O2", "space_group": "P-1", "property": "relaxed structure and formation energy", "method": {"name": "r²SCAN+rVV10", "program": "dft", "known_error": "On molecular and organic crystals with hydrogen in our tests, none with a Hubbard U, it put 14 formation energies 0.1 eV per atom below their measured enthalpies, and made volumes 5% too small, on average. Its competing phases and elements may have used any of our builds. Put on one zero, their energies agreed within 0.13 meV per atom in nine of ten, but about one magnetic run in fifty ended in another state."}, "notes": ["The hull is built from a list of measured and predicted phases of these elements, in the same method. Most of those were relaxed by a learned potential and then loosely by DFT, which in a few left the potential's cell as it was.", "In our tests the cohesive energies of 22 transition metals missed by 0.4 eV per atom on average, and a compound carries its elements' errors in proportion.", "The formation energy leaves out zero-point energy, which matters with so much hydrogen.", "An organic compound can lie far above the hull and still keep, since its bonds change only over high barriers.", "The groups are judged by their atoms' distances, and leave out bonds to metals.", "A label such as C1 counts that element's sites, in the structure's order.", "Our list of phases has no other structure of this formula, so none was compared.", "r²SCAN binds monovalent Cu in oxides too weakly against divalent Cu and the metal, by about 0.1 eV for each Cu atom in our test against measurement. So it makes Cu₂O unstable against CuO and Cu, though the real one is stable.", "r²SCAN+rVV10 puts Cu's and Ag's filled d levels too high, so such a compound's gap is typically 0.6 to 1.1 eV too narrow, and can close."], "structure": {"cell": {"a": 7.269, "b": 10.277, "c": 10.845, "alpha": 72.31, "beta": 71.39, "gamma": 80.5}, "sites": [["K", "2i", 0.2396, 0.0781, 0.4853], ["Cu", "2i", 0.3267, 0.8218, 0.3399], ["C", "2i", 0.0066, 0.4455, 0.7635], ["C", "2i", 0.0423, 0.309, 0.266], ["C", "2i", 0.08, 0.4433, 0.1878], ["C", "2i", 0.0841, 0.7184, 0.603], ["C", "2i", 0.1357, 0.4671, 0.6315], ["C", "2i", 0.1723, 0.603, 0.5508], ["C", "2i", 0.1848, 0.9974, 0.1186], ["C", "2i", 0.1839, 0.1114, 0.0081], ["C", "2i", 0.2372, 0.3593, 0.5756], ["C", "2i", 0.297, 0.7354, 0.8984], ["C", "2i", 0.3047, 0.8523, 0.789], ["C", "2i", 0.3172, 0.207, 0.9698], ["C", "2i", 0.36, 0.3895, 0.4463], ["C", "2i", 0.3831, 0.5264, 0.3721], ["C", "2i", 0.415, 0.7129, 0.9815], ["C", "2i", 0.4416, 0.0717, 0.1556], ["C", "2i", 0.4325, 0.9531, 0.7591], ["C", "2i", 0.4501, 0.1908, 0.0452], ["O", "2i", 0.1227, 0.8418, 0.5277], ["O", "2i", 0.4491, 0.0623, 0.6574], ["N", "2i", 0.2949, 0.6311, 0.4221], ["N", "2i", 0.3111, 0.9762, 0.1896], ["H", "2i", -0.0247, 0.342, 0.8238], ["H", "2i", 0.0819, 0.9201, 0.1507], ["H", "2i", 0.0763, 0.123, 0.9552], ["H", "2i", 0.1077, 0.2235, 0.224], ["H", "2i", 0.1798, 0.4583, 0.0867], ["H", "2i", 0.194, 0.6615, 0.9166], ["H", "2i", 0.21, 0.8643, 0.726], ["H", "2i", 0.2243, 0.2544, 0.6382], ["H", "2i", 0.3179, 0.2961, 0.8846], ["H", "2i", 0.4075, 0.6219, 0.0655], ["H", "2i", 0.4472, 0.3109, 0.4002], ["H", "2i", 0.4797, 0.5512, 0.2702]], "relaxed_in": "r²SCAN+rVV10", "before_relaxation": {"source": "a measured one from the Crystallography Open Database", "space_group": "P-1", "cell": {"a": 7.308, "b": 10.355, "c": 11.319, "alpha": 72.57, "beta": 71.52, "gamma": 81.23}, "sites": [["K", "2i", 0.2379, 0.0671, 0.498], ["Cu", "2i", 0.311, 0.8236, 0.3419], ["C", "2i", 0.0227, 0.4428, 0.759], ["C", "2i", 0.0378, 0.3159, 0.27], ["C", "2i", 0.065, 0.4497, 0.1938], ["C", "2i", 0.0788, 0.7143, 0.6026], ["C", "2i", 0.1431, 0.4657, 0.6302], ["C", "2i", 0.1695, 0.6007, 0.5518], ["C", "2i", 0.1858, 0.9954, 0.1214], ["C", "2i", 0.1888, 0.106, 0.013], ["C", "2i", 0.2449, 0.3613, 0.574], ["C", "2i", 0.3053, 0.7321, 0.8938], ["C", "2i", 0.316, 0.8456, 0.7867], ["C", "2i", 0.3184, 0.2016, 0.9783], ["C", "2i", 0.356, 0.3927, 0.4485], ["C", "2i", 0.3701, 0.5284, 0.3765], ["C", "2i", 0.4199, 0.7134, 0.974], ["C", "2i", 0.4348, 0.0739, 0.1607], ["C", "2i", 0.4423, 0.9466, 0.7562], ["C", "2i", 0.4463, 0.1894, 0.0525], ["O", "2i", 0.1083, 0.8377, 0.5287], ["O", "2i", 0.459, 0.0537, 0.6565], ["N", "2i", 0.2833, 0.6306, 0.4253], ["N", "2i", 0.3046, 0.9777, 0.1931], ["H", "2i", 0.003, 0.3529, 0.8124], ["H", "2i", 0.0939, 0.9298, 0.1446], ["H", "2i", 0.101, 0.1141, 0.9643], ["H", "2i", 0.101, 0.2436, 0.2336], ["H", "2i", 0.1463, 0.4659, 0.1073], ["H", "2i", 0.2162, 0.6661, 0.9114], ["H", "2i", 0.2348, 0.8537, 0.7335], ["H", "2i", 0.236, 0.2693, 0.6236], ["H", "2i", 0.323, 0.2763, 0.9043], ["H", "2i", 0.4091, 0.6361, 0.0462], ["H", "2i", 0.4236, 0.3226, 0.4101], ["H", "2i", 0.4455, 0.5482, 0.2885]]}}, "values": {"formation_energy_eV_per_atom": -0.139, "energy_above_hull_meV_per_atom": 196, "cohesive_energy_eV_per_atom": 5.34, "band_gap_eV": 1.4, "gap_is_direct": false, "least_direct_gap_eV": 1.42, "density_g_per_cm3": 1.78, "volume_Å3_per_atom": 10.13, "magnetic_order": "none", "covalent_groups_of_non_metals_per_formula_unit": {"C9H6NO": 2}, "dimensions_of_bonding": 1, "is_polar": false, "nearest_neighbours_Å": {"C–H": 1.08, "C–O": 1.3, "C–N": 1.33, "C–C": 1.37, "Cu–N": 1.91, "K–O": 2.57}, "neighbours": {"K": "4 O at 2.57 to 2.76 Å and 7 C at 3.01 to 3.49 Å [1 more C at 3.53 Å]", "Cu": "2 N at 1.91 and 1.92 Å (147° apart) and 2 O at 2.15 and 2.18 Å [CuN₂O₂, with angles of 81 to 147°]", "C1, C3, C8, C10, C11, C12 and C15": "1 H at 1.08 to 1.09 Å and 2 C at 1.37 to 1.41 Å (C–C–C 119 to 122°)", "C2, C9 and C13": "1 H at 1.08 to 1.09 Å, 2 C at 1.37 to 1.41 Å (C–C–C 119 to 122°) and 1 K at 3.31 to 3.32 Å", "C4": "1 O at 1.30 Å and 2 C at 1.40 and 1.44 Å", "C5 and C18": "3 C at 1.41 to 1.42 Å", "C6 and C16": "1 N at 1.37 Å and 2 C at 1.42 to 1.44 Å", "C7 and C14": "1 H at 1.08 Å, 1 N at 1.33 Å and 1 C at 1.40 Å (N–C–C 123°)", "C17": "1 O at 1.30 Å, 2 C at 1.40 and 1.44 Å and 1 K at 3.01 Å", "O1 and O2": "1 C at 1.30 Å, 1 Cu at 2.15 to 2.18 Å (C–O–Cu 107 to 108°) and 2 K at 2.57 to 2.76 Å", "N1 and N2": "2 C at 1.33 to 1.37 Å (118 to 119° apart) and 1 Cu at 1.91 to 1.92 Å", "H1, H2, H3, H4, H5, H6, H7, H8, H9, H10, H11 and H12": "1 C at 1.08 to 1.09 Å"}, "shortest_distances_of_other_pairs_Å": {"K–Cu": 3.34, "K–N": 3.53, "K–K": 3.93}, "lowest_mixture_of_other_formulas": [{"formula": "C", "share_of_atoms": 0.451}, {"formula": "NH3", "space_group": "P2_13", "share_of_atoms": 0.222, "formation_energy_eV_per_atom": -0.365, "structure_is_from": "the Materials Project"}, {"formula": "CH4", "space_group": "I-43m", "share_of_atoms": 0.174, "formation_energy_eV_per_atom": -0.258, "structure_is_from": "the Materials Project"}, {"formula": "K4(CO3)2·3H2O", "space_group": "C2/c", "share_of_atoms": 0.097, "formation_energy_eV_per_atom": -1.595, "structure_is_from": "the Materials Project"}, {"formula": "K2CO3", "space_group": "P2_1/c", "share_of_atoms": 0.028, "formation_energy_eV_per_atom": -1.955, "structure_is_from": "the Materials Project"}, {"formula": "Cu", "share_of_atoms": 0.028}], "energy_above_that_mixture_meV_per_atom": 196}, "measured": ["Measured at 173 K: a = 7.308 Å, b = 10.355 Å, c = 11.319 Å, α = 72.57°, β = 71.52° and γ = 81.23° (Giri et al., Journal of the American Chemical Society, 2017; COD 4126977). The relaxed volume is 5.7% smaller. In the measured cell, the relaxed fractional coordinates put every atom but H within 0.16 Å of its measured place, and every H within 0.30 Å. A measured place of H is often rough, above all where it was found with X-rays, which hardly see H and put it too near the atom that it is bonded to."], "notes_on_the_results": {"notes": ["DFT reaches this structure both by itself and after a learned potential has taken the relaxation's first steps. No distortion of lower symmetry was looked for, except any that an order of spins or orbitals brings, so the crystal may be unstable against one.", "Its volume ends 6% smaller than in the measured structure from which it began. The calculation leaves out thermal and zero-point expansion.", "The strongest bonds, judged by their lengths, form chains, and the shortest contact between those is H–H at 2.04 Å. Between atoms other than H it is C–O at 3.19 Å.", "The formation energy is relative to bcc K, fcc Cu, graphite, O₂ molecules, N₂ molecules and H₂ molecules.", "No moments survive from a start with parallel spins.", "The band gap is indirect, from the zone-boundary point k = (0.5, 0, 0.5) to Γ. The least direct gap lies at Γ. Here k is in the reciprocal axes of the conventional cell."]}, "run_times": {"relaxation_and_ground_state": ["The learned potential PET-MAD, first guess at the structure, which DFT may not use (72 atoms): 63 s on 4 vCPUs (AMD EPYC).", "r²SCAN+rVV10 single point, 2 runs (72 atoms, 18 k-points, spin-polarised): 24 to 28 s each on 16 vCPUs (AMD EPYC).", "r²SCAN+rVV10 relaxation, 4 runs (72 atoms): from 15 s (18 k-points, 2 steps) to 67 s (18 k-points, 13 steps) on 16 vCPUs (AMD EPYC), summing to 2.6 min.", "r²SCAN+rVV10 single point with band energies, 2 runs (72 atoms, 18 k-points): 35 s (bands at 29 k-points) and 40 s (bands at 83 k-points) on 16 vCPUs (AMD EPYC).", "Together these used 80 vCPU-minutes."]}}